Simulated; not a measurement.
{"formula": "TlAgTeO3", "space_group": "Iba2", "property": "effective masses", "method": {"name": "r²SCAN+rVV10 without spin–orbit coupling or phonons, as the bare bands' conductivity masses, averaged over each edge's carriers at 300 K", "program": "The DFT code and BoltzTraP2 26.3.1", "known_error": "We have no test on bands as narrow as its holes', whose masses depend strongly on the functional, and whose real carriers often hop as small polarons, while in our tests the electrons' masses of 12 semiconductors were 8% off HSE06's."}, "notes": ["The layers lie in the ac plane.", "A carrier's mass is the harmonic mean over directions.", "The distance to the next band is the least at one k-point, among the states within 0.1 eV of the edge.", "Spin–orbit coupling on its heavy atoms can change the masses markedly.", "Values are capped at 50 mₑ. A heavier mass is only rough, and the interpolation's noise can make it far too light.", "Coordinates of k are in the reciprocal axes of the conventional cell.", "The remaining notes are on the crystal's structure and ground state.", "r²SCAN+rVV10 puts Cu's and Ag's filled d levels too high, so such a compound's gap is typically 0.8 to 1.5 eV too narrow, and can close.", "With spin–orbit coupling a gap in r²SCAN+rVV10 is usually too narrow, so it needn't be nearer the real one than the gap without."], "caution": "Some of these results are doubtful; see the notes after them.", "values": {"electron_mass_mₑ": 0.67, "electron_masses_by_direction_mₑ": {"along c": 0.62, "along a": 0.63, "along b": 0.79}, "electron_mass_within_layers_mₑ": 0.62, "electron_density_of_states_mass_mₑ": 1.7, "effective_density_of_conduction_states_at_300_K_per_cm3": 5.6e+19, "conduction_bottom_at": "near k = (0, 0.34, 0.4)", "distance_to_the_next_conduction_band_eV": 0.12, "hole_mass_mₑ": 4.7, "hole_masses_by_direction_mₑ": {"along c": 1.7, "along b": 34, "along a": "over 50"}, "hole_mass_within_layers_mₑ": 3.3, "hole_density_of_states_mass_mₑ": 13, "effective_density_of_valence_states_at_300_K_per_cm3": 1.1e+21, "valence_top_at": "near k = (0, 0, 0.5)", "distance_to_the_next_valence_band_eV": 0.0}, "structure": {"cell": {"a": 11.119, "b": 14.885, "c": 5.036}, "sites": [["Tl", "8c", 0.1172, 0.0915, 0], ["Ag", "8c", 0.1138, 0.2385, 0.4719], ["Te", "8c", 0.133, 0.3961, 0.9539], ["O", "8c", 0.1082, 0.2721, -0.0046], ["O", "8c", 0.1532, 0.3941, 0.5825], ["O", "8c", 0.2019, 0.0995, 0.536]], "relaxed_in": "r²SCAN+rVV10", "starting_structure": "a calculated one from the Materials Project"}, "ground_state": {"method": "r²SCAN+rVV10", "program": "dft", "energy_above_hull_meV_per_atom": 50, "magnetic_order": "none"}, "notes_on_the_results": {"notes": ["Holes, whose edge lies at a point near k = (0, 0, 0.5): 1.70 mₑ along c, 33.8 along b and 56 along a, with a harmonic mean of 4.73. Within the layers the mass runs from 1.70 mₑ along c to 56 along a, with a harmonic mean of 3.31, or 3.30 with the heavier counted as 50. Their density-of-states mass, with all bands and valleys, is 12.5 mₑ. At the edge's own wavevector, the next band lies 0.03 eV lower. Among the states within 0.1 eV of the edge, that vertical distance falls to zero.", "HSE06 puts the valence top near k = (0, 0, 0.33), so the holes' masses may differ from these.", "The remaining notes are on the crystal's structure and ground state.", "The ground state's band edges weren't searched for again with spin–orbit coupling, so its gap with that may be too wide."]}, "run_times": {"this_property": ["r²SCAN+rVV10 single point with band energies, 6 runs (24 atoms, 24 k-points): from 15 s (bands at 30 k-points) to 2.1 min (bands at 320 k-points) on 16 vCPUs (AMD EPYC), summing to 7.0 min.", "r²SCAN+rVV10 single point with band energies (24 atoms, 24 k-points, bands at 2 k-points): 28 s on 4 vCPUs (AMD EPYC).", "BoltzTraP2, band interpolation and Boltzmann transport (24 atoms, 11 bands, 573 irreducible k-points): 11 s on 4 vCPUs (AMD EPYC).", "Together these used 1.9 vCPU-hours."]}}